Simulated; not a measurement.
{"formula": "ZnInGaO4", "space_group": "Cmcm", "property": "elastic stiffness", "method": {"name": "r²SCAN, from the stresses under strains of about 1% with the atoms relaxed, at 0 K", "program": "dft", "known_error": "In our tests of r²SCAN on semiconductors and insulators without moments, the bulk modulus was typically 6% from the measured one (167 crystals), and the shear modulus 4%, mostly too high (57)."}, "notes": ["The constants are the independent ones, in Voigt's notation, with x along a and y in the plane of a and b.", "The first three moduli are a polycrystal's, as Hill's means of Reuss's and Voigt's bounds, and they give the sound speeds and the Debye temperature. The hydrostatic bulk modulus is a single crystal's, in the limit of zero pressure. The minimum conductivity is Cahill's estimate of what vibrations alone would carry in the same solid fully disordered, at high temperature, and isn't the crystal's.", "An elastically stable crystal can still have unstable vibrations.", "The remaining notes are on the crystal's structure and ground state.", "The gap of an oxide of Zn, Cd, In or tetravalent Sn in r²SCAN is often half the real one."], "caution": "The crystal's structure or ground state is in some doubt; see the notes after the results.", "structure": {"cell": {"a": 5.797, "b": 8.96, "c": 6.419}, "sites": [["Zn", "4c", 0, 0.3383, 0.25], ["In", "4a", 0, 0, 0], ["Ga", "4c", 0, 0.6536, 0.25], ["O", "8f", 0, 0.2367, 0.5119], ["O", "8g", 0.2389, 0.5086, 0.25]], "relaxed_in": "r²SCAN", "starting_structure": "a calculated one from the Alexandria database"}, "values": {"bulk_modulus_GPa": 169, "shear_modulus_GPa": 61.2, "young_modulus_GPa": 164, "poisson_ratio": 0.34, "elastically_stable": true, "elastic_constants_GPa": {"C11": 251, "C12": 89.5, "C13": 75.7, "C22": 313, "C23": 170, "C33": 328, "C44": 77.6, "C55": 27.3, "C66": 50.5}, "density_g_per_cm3": 6.25, "hydrostatic_bulk_modulus_GPa": 165, "bulk_modulus_bounds_GPa": [165, 174], "shear_modulus_bounds_GPa": [54.2, 68.2], "universal_anisotropy_index": 1.3, "bulk_over_shear_modulus": 2.77, "young_moduli_along_x_y_z_GPa": [222, 214, 232], "linear_compressibilities_along_x_y_z_per_TPa": [2.98, 1.47, 1.59], "longitudinal_sound_speed_km_per_s": 6.34, "transverse_sound_speed_km_per_s": 3.13, "mean_sound_speed_km_per_s": 3.51, "debye_temperature_K": 458, "minimum_lattice_thermal_conductivity_W_per_m_K": 1.3}, "measured": ["Measured on InGaZnO4 (R-3m): density 6.1 g/cm³ (single crystal, epitaxial film, X-ray reflectivity)."], "ground_state": {"method": "r²SCAN", "program": "dft", "energy_above_hull_meV_per_atom": 62, "magnetic_order": "none"}, "notes_on_the_results": {"notes": ["The remaining notes are on the crystal's structure and ground state.", "Another structure of this formula, one from the Materials Project in space group R3m, lies 40 meV per atom below the crystal."]}, "run_times": {"this_property": ["r²SCAN relaxation in a fixed cell for the elastic constants, 6 runs (14 atoms, 128 k-points): from 9 s (4 steps) to 16 s (5 steps) on 16 vCPUs (AMD EPYC), summing to 77 s."]}}